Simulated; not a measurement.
{"formula": "MnRh5", "space_group": "Amm2", "property": "relaxed structure and formation energy", "method": {"name": "r²SCAN", "program": "dft", "known_error": "On magnetic metals in our tests, it missed measured formation enthalpies by 0.08 eV per atom and volumes by 2% on average. Its competing phases and elements may have used any of our builds. Put on one zero, their energies agreed within 0.13 meV per atom in nine of ten, but about one magnetic run in fifty ended in another state."}, "notes": ["A learned potential took the relaxation's first steps, and DFT finished it. No distortion of lower symmetry was looked for, except any that an order of spins or orbitals brings, so the crystal may be unstable against one.", "The hull is built from a list of measured and predicted phases of these elements, in the same method. Most of those were relaxed by a learned potential and then loosely by DFT, which in a few left the potential's cell as it was.", "In our tests the cohesive energies of 22 transition metals missed by 0.4 eV per atom on average, and a compound carries its elements' errors in proportion.", "The states at the Fermi level are averaged over about 0.1 eV.", "A label such as Rh1 counts that element's sites, in the structure's order.", "The formation energy is relative to antiferromagnetic δ-Mn (lower in r²SCAN than its usual form) and fcc Rh.", "r²SCAN can give a metal moments that are too large, or that the real one lacks, and can choose the wrong order."], "structure": {"cell": {"a": 4.331, "b": 2.715, "c": 14.003}, "sites": [["Mn", "2a", 0, 0, 0], ["Rh", "2a", 0, 0, 0.3349], ["Rh", "2a", 0, 0, 0.6642], ["Rh", "2b", 0.5, 0, 0.1119], ["Rh", "2b", 0.5, 0, 0.4462], ["Rh", "2b", 0.5, 0, 0.7794]], "relaxed_in": "r²SCAN", "before_relaxation": {"source": "a calculated one from the Alexandria database", "space_group": "Amm2", "cell": {"a": 4.349, "b": 2.767, "c": 13.969}, "sites": [["Mn", "2a", 0, 0, 0], ["Rh", "2a", 0, 0, 0.3351], ["Rh", "2a", 0, 0, 0.662], ["Rh", "2b", 0.5, 0, 0.1117], ["Rh", "2b", 0.5, 0, 0.4482], ["Rh", "2b", 0.5, 0, 0.7801]]}}, "values": {"formation_energy_eV_per_atom": -0.109, "energy_above_hull_meV_per_atom": 53, "cohesive_energy_eV_per_atom": 5.18, "band_gap_eV": 0.0, "states_at_fermi_level_per_eV_per_atom": 1.38, "unenhanced_sommerfeld_coefficient_mJ_per_K2_per_mol_of_atoms": 3.25, "density_g_per_cm3": 11.48, "volume_Å3_per_atom": 13.72, "magnetic_order": "antiferromagnetic", "kind_of_order_is_decided_in_this_method": true, "net_moment_μB_per_formula_unit": 0.0, "dimensions_of_bonding": 3, "is_polar": true, "nearest_neighbours_Å": {"Mn–Rh": 2.66, "Rh–Rh": 2.66}, "neighbours": {"Mn": "10 Rh (4 at 2.66, 4 at 2.67 and 2 at 2.68 Å) and 2 Mn at 2.72 Å [anticuboctahedron]", "Rh1": "10 Rh (6 at 2.67, 2 at 2.72 and 2 at 2.75 Å) and 2 Mn at 2.68 Å [anticuboctahedron]", "Rh2": "10 Rh at 2.66 to 2.75 Å and 2 Mn at 2.67 Å [anticuboctahedron]", "Rh3": "10 Rh at 2.66 to 2.72 Å and 2 Mn at 2.67 Å [anticuboctahedron]", "Rh4": "4 Mn at 2.66 Å and 8 Rh at 2.67 to 2.72 Å [anticuboctahedron]", "Rh5": "12 Rh at 2.67 to 2.72 Å [anticuboctahedron]"}, "lowest_mixture_of_other_formulas": [{"formula": "MnRh7", "space_group": "Fm-3m", "share_of_atoms": 0.889, "formation_energy_eV_per_atom": -0.129, "structure_is_by_analogy": true}, {"formula": "MnRh", "space_group": "Pm-3m", "share_of_atoms": 0.111, "formation_energy_eV_per_atom": -0.42, "structure_is_from": "the Materials Project"}], "energy_above_that_mixture_meV_per_atom": 53}, "notes_on_the_results": {"notes": ["Another structure of this formula, one from Alexandria in space group Cmmm, lies 34 meV per atom below the crystal. That structure has a formation energy of −0.143 eV per atom and 13.7 Å³ per atom, and is listed with 6 atoms in its primitive cell. On its own mesh of k-points, that structure's gap is zero in r²SCAN."]}, "run_times": {"relaxation_and_ground_state": ["The learned potential PET-OMat, first guess at the structure, which DFT may not use (6 atoms): 8 s on 4 vCPUs (AMD EPYC).", "r²SCAN single point, 2 runs (6 atoms, spin-polarised): 50 s (120 k-points) and 82 s (360 k-points, light settings) on 4 vCPUs (Intel Xeon).", "r²SCAN relaxation, 2 runs (spin-polarised, 5 steps): 22 s (6 atoms, 450 k-points) and 38 s (12 atoms, 240 k-points) on 16 vCPUs (Intel Xeon).", "r²SCAN single point, 9 runs (spin-polarised): from 25 s (6 atoms, 480 k-points, light settings) to 2.0 min (6 atoms, 1,080 k-points) on 4 vCPUs (Intel Xeon), summing to 8.9 min.", "r²SCAN single point, 7 runs (spin-polarised): from 21 s (12 atoms, 240 k-points, light settings) to 1.8 min (24 atoms, 100 k-points, light settings) on 16 vCPUs (Intel Xeon), summing to 6.2 min.", "r²SCAN single point with band energies (12 atoms, 540 k-points, bands at 374 k-points, spin-polarised): 2.7 min on 16 vCPUs (Intel Xeon).", "Together these used 3.4 vCPU-hours."]}}